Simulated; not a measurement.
{"formula": "As2Se2S", "space_group": "C2/m", "property": "band gap under pressure", "method": {"name": "r²SCAN+rVV10, from cells of slightly less and more volume with the shape and atoms relaxed, at 0 K", "program": "dft", "known_error": "In our tests of r²SCAN on nine mostly stiff crystals without moments, the gap's dE/d ln V was on average 1.0 eV from the measured one and its dE/dP 7 meV per GPa, though a soft crystal's error per GPa can be many times that."}, "notes": ["Its molecules, chains or layers are only weakly bound to one another, so the modulus, and any slope per GPa, is rough."], "caution": "Some of these results are doubtful; see the notes after them.", "structure": {"cell": {"a": 13.73, "b": 3.672, "c": 9.455, "beta": 95.85}, "sites": [["As", "4i", 0.1076, 0, 0.4223], ["As", "4i", 0.2938, 0, 0.8689], ["Se", "4i", 0.2672, 0, 0.3302], ["Se", "4i", 0.4758, 0, 0.7204], ["S", "4i", 0.1431, 0, 0.9568]], "relaxed_in": "r²SCAN+rVV10", "starting_structure": "a calculated one, made by putting other elements into a structure from the Materials Project or the Crystallography Open Database and relaxing it with the learned potential PET-OMat"}, "values": {"gap_slope_with_pressure_meV_per_GPa": 1.0, "gap_slope_with_log_volume_eV": -0.02, "least_direct_gap_slope_with_log_volume_eV": 1.2, "hydrostatic_bulk_modulus_GPa": 20.0}, "ground_state": {"method": "r²SCAN+rVV10", "program": "dft", "energy_above_hull_meV_per_atom": 36, "band_gap_eV": 0.78, "magnetic_order": "none"}, "notes_on_the_results": {"notes": ["With 2% less and more volume (steps of 0.02 in ln V), and the shape and atoms relaxed, the pressure changes by +0.43 and −0.37 GPa, which is a bulk modulus of 20.0 GPa. Each 1% of volume changes a by 0.64%, b by 0.03% and c by 0.32%, and the angles too.", "The r²SCAN+rVV10 gap changes by 0 meV when squeezed and by −1 meV when stretched, so dE/d ln V is −0.02 eV and dE/dP is 1.0 meV per GPa.", "The least direct gap changes by −25 meV when squeezed and by +23 meV when stretched, so its dE/d ln V is 1.20 eV and its dE/dP is −60.0 meV per GPa.", "A slope of under 1 eV in the volume is within the method's error, so even its sign is unsure.", "The remaining notes are on the crystal's structure and ground state.", "Another structure of this formula, one from our own calculations in space group P1, whose strongest bonds, judged by their lengths, form layers, lies 34 meV per atom below the crystal.", "At its size, the gap in r²SCAN+rVV10 is typically 20 to 40% too narrow, by our tests, and can be under half the real one."]}, "run_times": {"this_property": ["r²SCAN+rVV10 relaxation in a fixed cell, 9 runs (10 atoms, 160 k-points): from 8 s (1 step) to 30 s (8 steps) on 16 vCPUs (AMD EPYC), summing to 3.0 min.", "r²SCAN+rVV10 single point with band energies, 3 runs (10 atoms, 108 k-points): from 6 s to 7 s (both of those: bands at 55 k-points) on 16 vCPUs (AMD EPYC), summing to 20 s.", "Together these used 54 vCPU-minutes."]}}